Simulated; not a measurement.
{"formula": "Ca3YTi4O12", "space_group": "Pm", "property": "surface energy and work function", "of": {"face": "(1 0 0)", "terminations": ["2 O, with O at 0.64 Å, CaYTi2 at 1.08 Å, O at 1.53 Å, 2 O at 2.15 Å, 2 O at 2.63 Å and O at 3.34 Å beneath it as cut", "2 O, with O at 0.57 Å beneath it as cut"]}, "method": {"name": "r²SCAN on a slab", "program": "dft", "known_error": "In our r²SCAN tests on four faces of Fe and Ni, work functions were 0.25 to 1.0 eV too low, and Fe's mean surface energy matched measurement; other magnets' are untested."}, "notes": ["The slab was started in the crystal's magnetic order, and no other was tried at the face.", "The surface stress is rough: in our test on one face of a metal, it went from 0.8 to 1.9 N/m with the mesh and the thickness.", "The cut breaks 11.9 Ca–O (2.33 to 2.61 Å), 9.5 Ti–O (1.95 to 1.96 Å) and 2.4 Y–O (2.27 Å) bonds per nm², for the two new faces together.", "The slab's two sides differ, so its energy and stress are their means, and any pair of numbers is in the order of the terminations.", "The slab's atoms weren't shaken in DFT, so any distortion that orders the orbitals at the face may have been missed. In our tests with a U on six faces whose ions have a choice of orbitals, shaking lowered two surface energies, by 12 and 23%.", "The slab is bare and stoichiometric. A learned potential (PET-OMat) chose its cut and starting positions, from which r²SCAN relaxed it, with its middle held. A reconstruction may have been missed, and no other thickness was tried.", "The remaining notes are on the crystal's structure and ground state.", "Without a U, r²SCAN can turn an insulating oxide or halide with moments into a metal.", "r²SCAN can give a metal moments that are too large, or that the real one lacks, and can choose the wrong order."], "caution": "Some of these results are doubtful; see the notes after them.", "structure": {"cell": {"a": 5.349, "b": 7.635, "c": 5.487, "beta": 90.17}, "sites": [["Ca", "1a", 0, 0, 0], ["Ca", "1a", 0.4803, 0, 0.4961], ["Ca", "1b", 0.5023, 0.5, 0.5925], ["Y", "1b", 0.9796, 0.5, 0.1036], ["Ti", "2c", 0.4888, 0.2482, 0.0432], ["Ti", "2c", 0.9934, 0.2482, 0.5478], ["O", "1a", 0.5691, 0, 0.0661], ["O", "1a", 0.9092, 0, 0.5673], ["O", "1b", 0.0739, 0.5, 0.5173], ["O", "1b", 0.3961, 0.5, 0.0212], ["O", "2c", 0.1943, 0.2127, 0.2487], ["O", "2c", 0.2886, 0.2078, 0.7492], ["O", "2c", 0.7029, 0.2985, 0.331], ["O", "2c", 0.7919, 0.2996, 0.8429]], "relaxed_in": "r²SCAN", "starting_structure": "a calculated one from the Materials Project", "slab": {"atoms": 40, "thickness_A": 10.7, "surface_cell": {"a": 5.49, "b": 7.64, "gamma": 90.0}}}, "values": {"mean_surface_energy_J_per_m2": 1.35, "work_function_eV": [2.91, 2.95], "mean_tensile_surface_stress_averaged_over_directions_N_per_m": 2.1, "outer_atoms_move_out_from_slab_middle_A": [{"O": -0.15}, {"O": -0.21}]}, "ground_state": {"method": "r²SCAN", "program": "dft", "energy_above_hull_meV_per_atom": 0, "magnetic_order": "ferromagnetic", "kind_of_order_is_decided_in_this_method": false}, "notes_on_the_results": {"notes": ["In r²SCAN+U (U = 1.4 eV on Ti) the crystal is a metal. Here it's relaxed and cut without the U, which our slabs keep only for closed shells, or for magnets with a clear gap. The slab's d or f electrons may still have settled in other orbitals than the crystal's, which isn't checked directly.", "Another cut of this face gives 1.33 J/m², as the mean of its two sides.", "The remaining notes are on the crystal's structure and ground state.", "The magnetic order is undecided, since the lowest states are too close to rank with confidence.", "The ground state's Fermi level lies about 0.5 eV above a gap of about 3.0 eV, with 1 electron between them for every 20 atoms. A functional without exact exchange, or a high symmetry, can spread out a carrier that the real crystal traps."]}, "run_times": {"this_property": ["The learned potential PET-OMat, first guess at the structure, which DFT may not use (20 atoms): 7 s on 4 vCPUs (AMD EPYC).", "The learned potential PET-OMat, screening and relaxations of candidate slabs, 3 runs (at most 96 atoms): from 1.7 min (1 face) to 5.1 min (13 faces) on 16 vCPUs (AMD EPYC), summing to 9.1 min.", "r²SCAN relaxation in a fixed cell, 5 runs (40 atoms, spin-polarised, cell with vacuum): from 88 s (35 k-points, 6 steps) to 3.2 min (49 k-points, 6 steps) on 16 vCPUs (AMD EPYC), summing to 9.5 min.", "r²SCAN single point, 8 runs (spin-polarised): from 2.0 min (40 atoms, 80 k-points, cell with vacuum) to 4.5 min (40 atoms, 110 k-points, cell with vacuum) on 16 vCPUs (AMD EPYC), summing to 21 min.", "Together these used 11 vCPU-hours.", "These runs were for 5 cuts of its faces together."]}}